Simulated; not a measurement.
{"formula": "C20H24N2O10", "space_group": "P-1", "property": "spin–orbit splittings at the band edges", "method": {"name": "r²SCAN with spin–orbit coupling", "program": "dft", "known_error": "In our tests on 11 semiconductors with no atom heavier than tellurium, r²SCAN's split-off energies were typically 5% under the measured ones (in Carrier and Wei, arXiv:cond-mat/0403409), while its gaps are usually too narrow, and its spin splittings have had only one test against measurement (Sakano et al., arXiv:1205.3005)."}, "notes": ["The bands, and so the gap, were made self-consistent with spin–orbit coupling, with no atom moved.", "The crystal has an inversion, which with time reversal keeps every level twofold, so no band's spins are split.", "Coordinates of k are in the reciprocal axes of the conventional cell.", "The remaining notes are on the crystal's structure and ground state.", "In a crystal of molecules, the gap in r²SCAN+rVV10 was typically 35 to 45% narrower than by G₀W₀ in our tests."], "caution": "The crystal's structure or ground state is in some doubt; see the notes after the results.", "structure": {"cell": {"a": 5.902, "b": 8.121, "c": 9.7, "alpha": 91.96, "beta": 95.1, "gamma": 89.95}, "sites": [["C", "2i", 0.0251, 0.2836, 0.1135], ["C", "2i", 0.0737, 0.8088, 0.1481], ["C", "2i", 0.065, 0.2792, 0.9714], ["C", "2i", 0.1756, 0.3754, 0.2053], ["C", "2i", 0.1643, 0.7957, 0.8183], ["C", "2i", 0.2502, 0.3662, 0.9314], ["C", "2i", 0.2835, 0.0766, 0.4682], ["C", "2i", 0.3615, 0.457, 0.1636], ["C", "2i", 0.4032, 0.455, 0.024], ["C", "2i", 0.4163, 0.1041, 0.6071], ["H", "2i", 0.1421, 0.3844, 0.313], ["H", "2i", 0.1991, 0.5505, 0.5959], ["H", "2i", 0.1722, 0.9693, 0.4674], ["H", "2i", 0.1819, 0.1849, 0.4429], ["H", "2i", 0.2569, 0.9204, -0.0062], ["H", "2i", 0.2681, 0.3633, 0.8213], ["H", "2i", 0.3461, 0.0123, 0.2632], ["H", "2i", 0.3406, 0.5393, 0.4728], ["H", "2i", 0.2993, 0.1229, 0.6868], ["H", "2i", 0.4719, 0.5234, 0.2415], ["H", "2i", 0.4699, 0.7899, 0.3913], ["H", "2i", 0.4524, 0.8609, 0.6566], ["O", "2i", 0.0445, 0.7753, 0.2683], ["O", "2i", 0.1931, 0.7562, 0.6959], ["O", "2i", 0.2162, 0.921, 0.1199], ["O", "2i", 0.2776, 0.4713, 0.5396], ["O", "2i", 0.2938, 0.9059, 0.8835], ["N", "2i", 0.4392, 0.0416, 0.3584]], "relaxed_in": "r²SCAN+rVV10", "starting_structure": "a measured one from the Crystallography Open Database"}, "values": {"r²SCAN_gap_without_the_coupling_eV": 2.47, "r²SCAN_gap_with_the_coupling_eV": 2.47, "valence_top_at": "Γ", "conduction_bottom_at": "zone-boundary point k = (0.5, 0, −0.5)", "valence_spin_splitting_meV": 0, "valence_spin_splitting_coefficient_α_eV_Å": 0, "conduction_spin_splitting_meV": 0, "conduction_spin_splitting_coefficient_α_eV_Å": 0}, "ground_state": {"method": "r²SCAN+rVV10", "program": "dft", "energy_above_hull_meV_per_atom": 153, "magnetic_order": "none"}, "notes_on_the_results": {"notes": ["Without the coupling, neither edge is a threefold level that lies clear of the other bands, so no split-off energy is given.", "The remaining notes are on the crystal's structure and ground state.", "The crystal's relaxation moved far from the starting structure.", "Its volume ends 7% smaller than in the measured structure from which it began. The calculation leaves out thermal and zero-point expansion."]}, "run_times": {"this_property": ["r²SCAN single point, 2 runs (56 atoms): 7 s (24 k-points) and 17 s (90 k-points) on 16 vCPUs (AMD EPYC).", "r²SCAN single point with band energies, 3 runs (56 atoms, 24 k-points): from 9 s (bands at 15 k-points) to 16 s (bands at 113 k-points) on 16 vCPUs (AMD EPYC), summing to 37 s.", "r²SCAN+SOC single point with band energies (56 atoms, 24 k-points, with a search for the band edges over many further k-points): 20 s on 16 vCPUs (AMD EPYC).", "Together these used 22 vCPU-minutes."]}}